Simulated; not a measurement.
{"series": "H replaced by Br, on Si(111), with one H on each top Si atom", "what_changes": "the coverage", "about": "These values are gathered from the members' own records, and the series may have further members that aren't given here. A pair of members is compared in the methods that have both. The methods disagree on it if two put it in opposite orders, each by more than any stated margin, and it's otherwise too close to tell if one is within that margin. Signs are counted likewise. A percentage is null where the mean size is within the margin. Agreement between methods doesn't show that they're right.", "quantities": [{"quantity": "the mean energy of H(surface) + HBr(g) → Br(surface) + H₂(g), in eV", "methods_and_checks": ["r²SCAN+rVV10, on the lowest structures that a search on learned potentials and DFT's relaxations found. A mean or a change counts from the starting surface. RPBE, rev-vdW-DF2 and HSE06 are single points on the r²SCAN+rVV10 structures and lattice, and of those only rev-vdW-DF2 has dispersion. The cell keeps the untreated lattice, so a modified layer can be strained. Energies have no zero-point, thermal or spin–orbit terms, and none is a barrier. Against measurements, r²SCAN+rVV10 overbound atoms on metals by a mean 12% of their bonds (28% for halogens), where RPBE erred by 5%, and its shifts of levels were off by 38%. Both missed our marks. No binding energy was checked on a semiconductor."], "members": [{"member": "0.9 per nm², or 1/9 for each (1×1) cell of the unreconstructed face", "note": "The added atoms lie on the surface, and break none of its back bonds.", "r²SCAN+rVV10": -0.96, "RPBE": -0.69, "rev-vdW-DF2": -0.96, "HSE06": -0.73}, {"member": "2.6 per nm², or 1/3 for each (1×1) cell of the unreconstructed face", "note": "The added atoms lie on the surface, and break none of its back bonds.", "r²SCAN+rVV10": -0.96, "RPBE": -0.68, "rev-vdW-DF2": -0.96, "HSE06": -0.72}, {"member": "5.2 per nm², or 2/3 for each (1×1) cell of the unreconstructed face", "note": "The added atoms lie on the surface, and break none of its back bonds.", "r²SCAN+rVV10": -0.9, "RPBE": -0.57, "rev-vdW-DF2": -0.89, "HSE06": -0.64}, {"member": "7.8 per nm², or 1 for each (1×1) cell of the unreconstructed face", "note": "The added atoms lie on the surface, and break none of its back bonds.", "r²SCAN+rVV10": -0.85, "RPBE": -0.47, "rev-vdW-DF2": -0.83, "HSE06": -0.57}], "agreement": {"margin": 0.03, "all methods": {"on_each_member's_sign": {"agree": 4, "disagree": 0}, "on_each_pair's_order": {"agree": 5, "disagree": 0, "too_close_to_tell": 1}}, "RPBE against r²SCAN+rVV10": {"on_each_member's_sign": {"agree": 4, "disagree": 0}, "on_each_pair's_order": {"agree": 5, "disagree": 0, "too_close_to_tell": 1}, "mean_difference": 0.315, "mean_absolute_difference_as_percent_of_the_mean_size": 34.3, "mean_absolute_difference_in_changes_between_members_as_percent_of_their_mean_size": 97.4}, "rev-vdW-DF2 against r²SCAN+rVV10": {"on_each_member's_sign": {"agree": 4, "disagree": 0}, "on_each_pair's_order": {"agree": 5, "disagree": 0, "too_close_to_tell": 1}, "mean_difference": 0.0075, "mean_absolute_difference_as_percent_of_the_mean_size": 0.8, "mean_absolute_difference_in_changes_between_members_as_percent_of_their_mean_size": 17.9}, "HSE06 against r²SCAN+rVV10": {"on_each_member's_sign": {"agree": 4, "disagree": 0}, "on_each_pair's_order": {"agree": 5, "disagree": 0, "too_close_to_tell": 1}, "mean_difference": 0.253, "mean_absolute_difference_as_percent_of_the_mean_size": 27.5, "mean_absolute_difference_in_changes_between_members_as_percent_of_their_mean_size": 43.6}}}, {"quantity": "the rise of the vacuum level over the slab's inside, in eV", "methods_and_checks": ["r²SCAN+rVV10, on the lowest structures that a search on learned potentials and DFT's relaxations found. A mean or a change counts from the starting surface. RPBE, rev-vdW-DF2 and HSE06 are single points on the r²SCAN+rVV10 structures and lattice, and of those only rev-vdW-DF2 has dispersion. The cell keeps the untreated lattice, so a modified layer can be strained. Energies have no zero-point, thermal or spin–orbit terms, and none is a barrier. Against measurements, r²SCAN+rVV10 overbound atoms on metals by a mean 12% of their bonds (28% for halogens), where RPBE erred by 5%, and its shifts of levels were off by 38%. Both missed our marks. No binding energy was checked on a semiconductor."], "members": [{"member": "0.9 per nm², or 1/9 for each (1×1) cell of the unreconstructed face", "r²SCAN+rVV10": 0.2, "RPBE": 0.19, "rev-vdW-DF2": 0.19, "HSE06": 0.21}, {"member": "2.6 per nm², or 1/3 for each (1×1) cell of the unreconstructed face", "r²SCAN+rVV10": 0.51, "RPBE": 0.47, "rev-vdW-DF2": 0.47, "HSE06": 0.55}, {"member": "5.2 per nm², or 2/3 for each (1×1) cell of the unreconstructed face", "r²SCAN+rVV10": 0.72, "RPBE": 0.63, "rev-vdW-DF2": 0.65, "HSE06": 0.78}, {"member": "7.8 per nm², or 1 for each (1×1) cell of the unreconstructed face", "r²SCAN+rVV10": 0.78, "RPBE": 0.65, "rev-vdW-DF2": 0.7, "HSE06": 0.85}], "agreement": {"margin": 0.03, "all methods": {"on_each_member's_sign": {"agree": 4, "disagree": 0}, "on_each_pair's_order": {"agree": 5, "disagree": 0, "too_close_to_tell": 1}}, "RPBE against r²SCAN+rVV10": {"on_each_member's_sign": {"agree": 4, "disagree": 0}, "on_each_pair's_order": {"agree": 5, "disagree": 0, "too_close_to_tell": 1}, "mean_difference": -0.0675, "mean_absolute_difference_as_percent_of_the_mean_size": 12.2, "mean_absolute_difference_in_changes_between_members_as_percent_of_their_mean_size": 21.0}, "rev-vdW-DF2 against r²SCAN+rVV10": {"on_each_member's_sign": {"agree": 4, "disagree": 0}, "on_each_pair's_order": {"agree": 6, "disagree": 0}, "mean_difference": -0.05, "mean_absolute_difference_as_percent_of_the_mean_size": 9.0, "mean_absolute_difference_in_changes_between_members_as_percent_of_their_mean_size": 12.3}, "HSE06 against r²SCAN+rVV10": {"on_each_member's_sign": {"agree": 4, "disagree": 0}, "on_each_pair's_order": {"agree": 6, "disagree": 0}, "mean_difference": 0.045, "mean_absolute_difference_as_percent_of_the_mean_size": 8.1, "mean_absolute_difference_in_changes_between_members_as_percent_of_their_mean_size": 10.3}}}, {"quantity": "the energy to take off SiBr(g), in eV", "methods_and_checks": ["r²SCAN+rVV10. Each value is one local removal from the lowest structure that a search found, with ligands from within 5 Å. What stays behind was only relaxed, so a value is an upper bound, and can jump by several eV between members with the atom that was within reach and how well its hole heals. All the methods share those structures, so their agreement doesn't make such a jump a trend in etching. None has been checked against a measurement. RPBE, rev-vdW-DF2 and HSE06 are single points on the r²SCAN+rVV10 structures and lattice, and of those only rev-vdW-DF2 has dispersion. The cell keeps the untreated lattice, so a modified layer can be strained. Energies have no zero-point, thermal or spin–orbit terms, and none is a barrier."], "members": [{"member": "0.9 per nm², or 1/9 for each (1×1) cell of the unreconstructed face", "note": "Bonds cut: 3 Si–Si. It had 1 of its 1 ligand already. Its own record lists a doubt.", "r²SCAN+rVV10": 6.42, "RPBE": 5.19, "rev-vdW-DF2": 5.84, "HSE06": 6.29}, {"member": "2.6 per nm², or 1/3 for each (1×1) cell of the unreconstructed face", "note": "Bonds cut: 3 Si–Si. It had 1 of its 1 ligand already. Its own record lists a doubt.", "r²SCAN+rVV10": 6.42, "RPBE": 5.17, "rev-vdW-DF2": 5.84, "HSE06": 6.27}, {"member": "5.2 per nm², or 2/3 for each (1×1) cell of the unreconstructed face", "note": "Bonds cut: 3 Si–Si. It had 1 of its 1 ligand already. Its own record lists a doubt.", "r²SCAN+rVV10": 6.31, "RPBE": 4.88, "rev-vdW-DF2": 5.71, "HSE06": 6.09}, {"member": "7.8 per nm², or 1 for each (1×1) cell of the unreconstructed face", "note": "Bonds cut: 3 Si–Si. It had 1 of its 1 ligand already. Its own record lists a doubt.", "r²SCAN+rVV10": 6.23, "RPBE": 4.65, "rev-vdW-DF2": 5.6, "HSE06": 5.94}], "agreement": {"margin": 0.03, "all methods": {"on_each_member's_sign": {"agree": 4, "disagree": 0}, "on_each_pair's_order": {"agree": 5, "disagree": 0, "too_close_to_tell": 1}}, "RPBE against r²SCAN+rVV10": {"on_each_member's_sign": {"agree": 4, "disagree": 0}, "on_each_pair's_order": {"agree": 5, "disagree": 0, "too_close_to_tell": 1}, "mean_difference": -1.37, "mean_absolute_difference_as_percent_of_the_mean_size": 21.6, "mean_absolute_difference_in_changes_between_members_as_percent_of_their_mean_size": 180.9}, "rev-vdW-DF2 against r²SCAN+rVV10": {"on_each_member's_sign": {"agree": 4, "disagree": 0}, "on_each_pair's_order": {"agree": 5, "disagree": 0, "too_close_to_tell": 1}, "mean_difference": -0.598, "mean_absolute_difference_as_percent_of_the_mean_size": 9.4, "mean_absolute_difference_in_changes_between_members_as_percent_of_their_mean_size": 25.0}, "HSE06 against r²SCAN+rVV10": {"on_each_member's_sign": {"agree": 4, "disagree": 0}, "on_each_pair's_order": {"agree": 5, "disagree": 0, "too_close_to_tell": 1}, "mean_difference": -0.198, "mean_absolute_difference_as_percent_of_the_mean_size": 3.1, "mean_absolute_difference_in_changes_between_members_as_percent_of_their_mean_size": 80.9}}}, {"quantity": "the energy to take off SiBr₂(g), in eV", "methods_and_checks": ["r²SCAN+rVV10. Each value is one local removal from the lowest structure that a search found, with ligands from within 5 Å. What stays behind was only relaxed, so a value is an upper bound, and can jump by several eV between members with the atom that was within reach and how well its hole heals. All the methods share those structures, so their agreement doesn't make such a jump a trend in etching. None has been checked against a measurement. RPBE, rev-vdW-DF2 and HSE06 are single points on the r²SCAN+rVV10 structures and lattice, and of those only rev-vdW-DF2 has dispersion. The cell keeps the untreated lattice, so a modified layer can be strained. Energies have no zero-point, thermal or spin–orbit terms, and none is a barrier."], "members": [{"member": "2.6 per nm², or 1/3 for each (1×1) cell of the unreconstructed face", "note": "Bonds cut: 3 Si–Si, 1 Si–H and 2 Si–Br. It had none of its 2 ligands, and took 2 from other atoms.", "r²SCAN+rVV10": 6.71, "RPBE": 5.32, "rev-vdW-DF2": 6.2, "HSE06": 6.41}, {"member": "5.2 per nm², or 2/3 for each (1×1) cell of the unreconstructed face", "note": "Bonds cut: 3 Si–Si and 1 Si–Br. It had 1 of its 2 ligands, and took 1 from other atoms. Its own record lists a doubt.", "r²SCAN+rVV10": 6.08, "RPBE": 4.25, "rev-vdW-DF2": 5.3, "HSE06": 5.71}, {"member": "7.8 per nm², or 1 for each (1×1) cell of the unreconstructed face", "note": "Bonds cut: 3 Si–Si and 1 Si–Br. It had 1 of its 2 ligands, and took 1 from other atoms. Its own record lists a doubt.", "r²SCAN+rVV10": 5.88, "RPBE": 3.74, "rev-vdW-DF2": 5.04, "HSE06": 5.38}], "agreement": {"margin": 0.03, "all methods": {"on_each_member's_sign": {"agree": 3, "disagree": 0}, "on_each_pair's_order": {"agree": 3, "disagree": 0}}, "RPBE against r²SCAN+rVV10": {"on_each_member's_sign": {"agree": 3, "disagree": 0}, "on_each_pair's_order": {"agree": 3, "disagree": 0}, "mean_difference": -1.79, "mean_absolute_difference_as_percent_of_the_mean_size": 28.7, "mean_absolute_difference_in_changes_between_members_as_percent_of_their_mean_size": 90.4}, "rev-vdW-DF2 against r²SCAN+rVV10": {"on_each_member's_sign": {"agree": 3, "disagree": 0}, "on_each_pair's_order": {"agree": 3, "disagree": 0}, "mean_difference": -0.71, "mean_absolute_difference_as_percent_of_the_mean_size": 11.4, "mean_absolute_difference_in_changes_between_members_as_percent_of_their_mean_size": 39.8}, "HSE06 against r²SCAN+rVV10": {"on_each_member's_sign": {"agree": 3, "disagree": 0}, "on_each_pair's_order": {"agree": 3, "disagree": 0}, "mean_difference": -0.39, "mean_absolute_difference_as_percent_of_the_mean_size": 6.3, "mean_absolute_difference_in_changes_between_members_as_percent_of_their_mean_size": 24.1}}}, {"quantity": "the energy to take off SiBr₄(g), in eV", "methods_and_checks": ["r²SCAN+rVV10. Each value is one local removal from the lowest structure that a search found, with ligands from within 5 Å. What stays behind was only relaxed, so a value is an upper bound, and can jump by several eV between members with the atom that was within reach and how well its hole heals. All the methods share those structures, so their agreement doesn't make such a jump a trend in etching. None has been checked against a measurement. RPBE, rev-vdW-DF2 and HSE06 are single points on the r²SCAN+rVV10 structures and lattice, and of those only rev-vdW-DF2 has dispersion. The cell keeps the untreated lattice, so a modified layer can be strained. Energies have no zero-point, thermal or spin–orbit terms, and none is a barrier."], "members": [{"member": "5.2 per nm², or 2/3 for each (1×1) cell of the unreconstructed face", "note": "Bonds cut: 3 Si–Si and 3 Si–Br. It had 1 of its 4 ligands, and took 3 from other atoms. Its own record lists a doubt.", "r²SCAN+rVV10": 6.96, "RPBE": 5.11, "rev-vdW-DF2": 6.68, "HSE06": 6.54}, {"member": "7.8 per nm², or 1 for each (1×1) cell of the unreconstructed face", "note": "Bonds cut: 3 Si–Si and 3 Si–Br. It had 1 of its 4 ligands, and took 3 from other atoms. Its own record lists a doubt.", "r²SCAN+rVV10": 6.63, "RPBE": 4.22, "rev-vdW-DF2": 6.15, "HSE06": 5.98}], "agreement": {"margin": 0.03, "all methods": {"on_each_member's_sign": {"agree": 2, "disagree": 0}, "on_each_pair's_order": {"agree": 1, "disagree": 0}}, "RPBE against r²SCAN+rVV10": {"on_each_member's_sign": {"agree": 2, "disagree": 0}, "on_each_pair's_order": {"agree": 1, "disagree": 0}, "mean_difference": -2.13, "mean_absolute_difference_as_percent_of_the_mean_size": 31.3, "mean_absolute_difference_in_changes_between_members_as_percent_of_their_mean_size": 169.7}, "rev-vdW-DF2 against r²SCAN+rVV10": {"on_each_member's_sign": {"agree": 2, "disagree": 0}, "on_each_pair's_order": {"agree": 1, "disagree": 0}, "mean_difference": -0.38, "mean_absolute_difference_as_percent_of_the_mean_size": 5.6, "mean_absolute_difference_in_changes_between_members_as_percent_of_their_mean_size": 60.6}, "HSE06 against r²SCAN+rVV10": {"on_each_member's_sign": {"agree": 2, "disagree": 0}, "on_each_pair's_order": {"agree": 1, "disagree": 0}, "mean_difference": -0.535, "mean_absolute_difference_as_percent_of_the_mean_size": 7.9, "mean_absolute_difference_in_changes_between_members_as_percent_of_their_mean_size": 69.7}}}]}